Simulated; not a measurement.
{"formula": "Sr4Au2O", "space_group": "I4/mmm", "property": "electric field gradients and quadrupole couplings", "method": {"name": "r²SCAN", "program": "dft", "known_error": "These runs use's own PAW data, which differ from the ground state's."}, "notes": ["The gradients are for atoms at rest. Vzz is the tensor's principal value of largest size. A coupling is the size of eQVzz/h, for the isotope's tabulated quadrupole moment Q (Stone, IAEA, INDC(NDS)-0833, 2021). A site's number counts its element's sites in the structure's order.", "Spin–orbit coupling is left out, which can move the gradients at and beside Au. In our tests it moved some heavy elements' by next to nothing, and Bi's in Bi₂Se₃ by over half."], "caution": "Some of these results are doubtful; see the notes after them.", "structure": {"cell": {"a": 4.948, "c": 16.33}, "sites": [["Sr", "4c", 0, 0.5, 0], ["Sr", "4e", 0, 0, 0.1748], ["Au", "4e", 0, 0, 0.3675], ["O", "2a", 0, 0, 0]], "relaxed_in": "r²SCAN", "starting_structure": "a calculated one from the Alexandria database"}, "values": {"sites": {"Sr1": {"Vzz_1e21_V_per_m2": -14.2, "asymmetry": 0.13, "isotope": "87Sr", "quadrupole_coupling_size_MHz": 104, "highest_NQR_line_MHz": 17.4}, "Sr2": {"Vzz_1e21_V_per_m2": null}, "Au": {"Vzz_1e21_V_per_m2": 12.7, "asymmetry": 0.0, "Vzz_axis": "along c (towards a neighbouring Sr)", "isotope": "197Au", "quadrupole_coupling_size_MHz": 168, "highest_NQR_line_MHz": 83.9}, "O": {"Vzz_1e21_V_per_m2": 3.73, "asymmetry": 0.0, "isotope": "17O", "quadrupole_coupling_size_MHz": 2.31, "highest_NQR_line_MHz": 0.692}}}, "ground_state": {"method": "r²SCAN", "program": "dft", "energy_above_hull_meV_per_atom": 72, "magnetic_order": "none"}, "notes_on_the_results": {"notes": ["In 10²¹ V/m², Vzz comes out as −0.17 (asymmetry 0.00) at Sr2. That isn't given as a value, since it changes much with the k-points.", "By Löwdin's projections in the DFT code, Au's d orbitals hold 9.71 electrons, and dxy + dx²−y² − (dxz + dyz)/2 − dz² is +0.01, with z along the axis of Vzz. These counts move charge from anions to cations, so they compare only between sites with like neighbours, and to about 0.03 electron. A positive imbalance makes Vzz more positive, but uneven p orbitals, which aren't counted, often outweigh it.", "The gradient at Au is less sure than the known error says. Those of linear gold(I) were 11 to 38% too small, and those of square-planar gold(III) up to 1.9 mm/s off, most of all where the measured one is near zero.", "At Sr1 and O, a coarser mesh of k-points may change the gradient by up to a quarter, or by 0.04 × 10²¹ V/m² where it is small."]}, "run_times": {"this_property": ["r²SCAN single point with electric field gradients (7 atoms, 2,304 k-points): 94 s on 4 vCPUs (Intel Xeon).", "r²SCAN single point with electric field gradients on a coarser k-mesh as a check (7 atoms, 972 k-points): 21 s on 4 vCPUs (Intel Xeon).", "r²SCAN single point (7 atoms, 512 k-points): 20 s on 4 vCPUs (AMD EPYC).", "Together these used 9.0 vCPU-minutes."]}}